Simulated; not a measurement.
{"formula": "C2H13NO12Se2U", "space_group": "P-1", "property": "effective masses", "method": {"name": "r²SCAN+rVV10 without spin–orbit coupling or phonons, as the bare bands' conductivity masses, averaged over each edge's carriers at 300 K", "program": "The DFT code and BoltzTraP2 26.3.1"}, "notes": ["A carrier's mass is the harmonic mean over directions.", "The distance to the next band is the least at one k-point, among the states within 0.1 eV of the edge.", "A density-of-states mass gives the effective density of states at 300 K, and can lie under the conductivity mass where a band isn't parabolic.", "Values are capped at 50 mₑ. A heavier mass is only rough, and the interpolation's noise can make it far too light.", "In reality an actinide's 5f bands are much changed by spin–orbit coupling and by correlation, which are left out, so the figures for any edge that is made of them are only a rough guide.", "Coordinates of k are in the reciprocal axes of the conventional cell.", "The remaining notes are on the crystal's structure and ground state.", "Where empty 5f levels set the gap, that in r²SCAN+rVV10 can be far narrower than a hybrid functional's, and we haven't tested it against measurement.", "With spin–orbit coupling a gap in r²SCAN+rVV10 is usually too narrow, so it needn't be nearer the real one than the gap without."], "caution": "Some of these results are doubtful; see the notes after them.", "values": {"electron_mass_mₑ": "over 50", "electron_masses_by_direction_mₑ": {"along c": "over 50", "at 8° from [1−10]": "over 50", "at 12° from [110]": "over 50"}, "electron_density_of_states_mass_mₑ": 38, "effective_density_of_conduction_states_at_300_K_per_cm3": 5.8e+21, "conduction_bottom_at": "Γ", "distance_to_the_next_conduction_band_eV": 0.0, "hole_mass_mₑ": "over 50", "hole_masses_by_direction_mₑ": {"at 7° from a": 36, "at 10° from the normal to the ac plane": "over 50", "normal to the ab plane": "over 50"}, "hole_density_of_states_mass_mₑ": 22, "effective_density_of_valence_states_at_300_K_per_cm3": 2.6e+21, "valence_top_at": "zone-boundary point k = (0.5, 0.5, 0)", "distance_to_the_next_valence_band_eV": 0.01}, "structure": {"cell": {"a": 7.077, "b": 7.424, "c": 12.287, "alpha": 82.22, "beta": 87.3, "gamma": 80.38}, "sites": [["N", "2i", 0.2088, 0.3755, 0.3887], ["H", "2i", 0.0978, 0.3327, 0.9438], ["H", "2i", 0.0857, 0.3187, 0.4033], ["H", "2i", 0.1564, 0.4556, 0.2221], ["H", "2i", 0.1786, 0.5041, 0.4145], ["H", "2i", 0.1932, 0.5142, 0.9633], ["H", "2i", 0.3125, 0.2439, 0.2534], ["H", "2i", 0.3348, 0.3111, 0.9581], ["H", "2i", 0.3136, 0.2997, 0.4396], ["H", "2i", 0.4094, 0.6278, 0.2679], ["H", "2i", 0.4984, 0.4806, 0.1688], ["H", "2i", 0.4337, 0.5814, 0.6937], ["H", "2i", 0.5116, 0.0397, 0.7914], ["H", "2i", 0.4583, 0.0889, 0.6664], ["U", "2i", 0.0686, 1.0259, 0.7462], ["C", "2i", 0.2763, 0.385, 0.2717], ["C", "2i", 0.4473, 0.484, 0.2536], ["O", "2i", 0.0406, 0.2698, 0.7212], ["O", "2i", 0.1913, -0.0259, 0.3614], ["O", "2i", 0.0942, 0.7822, 0.7736], ["O", "2i", 0.1495, 0.6775, 0.5133], ["O", "2i", 0.141, 0.6762, 0.0272], ["O", "2i", 0.2369, 0.9321, 0.1399], ["O", "2i", 0.1698, 0.0215, 0.9268], ["O", "2i", 0.213, 0.3938, 0.9288], ["O", "2i", 0.1977, 1.0047, 0.5707], ["O", "2i", 0.4179, 0.0298, 0.7382], ["O", "2i", 0.4905, 0.7978, 0.4693], ["O", "2i", 0.4842, 0.7868, -0.0146], ["Se", "2i", 0.2589, 0.8539, 0.482], ["Se", "2i", 0.2607, 0.8508, 0.0208]], "relaxed_in": "r²SCAN+rVV10", "starting_structure": "a measured one from the Crystallography Open Database"}, "ground_state": {"method": "r²SCAN+rVV10", "program": "dft", "energy_above_hull_meV_per_atom": 280, "magnetic_order": "none"}, "notes_on_the_results": {"notes": ["The conduction band comes within 0.02 eV of its bottom at the zone-boundary point k = (0.5, 0.5, 0) too.", "Electrons, whose edge lies at Γ: 160 mₑ along c, 7400 at 8° from [1−10] and 8900 at 12° from [110], with a harmonic mean of 460. Their band comes within 0.02 eV of that edge at the zone-boundary point k = (0.5, 0.5, 0), where the gap counts as direct. Their density-of-states mass, with all bands and valleys, is 37.6 mₑ. At the edge's own wavevector, the next band lies 0.02 eV higher. Among the states within 0.1 eV of the edge, that vertical distance falls to zero.", "Holes, whose edge lies at the zone-boundary point k = (0.5, 0.5, 0): 36.2 mₑ at 7° from a, 110 at 10° from the normal to the ac plane and 630 normal to the ab plane, with a harmonic mean of 79. Their density-of-states mass, with all bands and valleys, is 21.9 mₑ. At the edge's own wavevector, the next band lies 0.02 eV lower. Among the states within 0.1 eV of the edge, that vertical distance falls to about 0.01 eV.", "HSE06 puts the valence top at Γ, so the holes' masses may differ from these.", "The remaining notes are on the crystal's structure and ground state.", "The crystal's relaxation moved far from the starting structure.", "Its volume ends 7% smaller and its cell's a ends 6% shorter than in the measured structure from which it began. The calculation leaves out thermal and zero-point expansion.", "The ground state's band edges weren't searched for again with spin–orbit coupling, so its gap with that may be too wide."], "on_the_method": {"known_error": "We have no test on bands as narrow as its electrons' and holes', whose masses depend strongly on the functional, and whose real carriers often hop as small polarons."}}, "run_times": {"this_property": ["r²SCAN+rVV10 single point with band energies, 5 runs (62 atoms, 18 k-points): from 13 s (bands at 1 k-point) to 81 s (bands at 320 k-points) on 16 vCPUs (AMD EPYC), summing to 4.0 min.", "BoltzTraP2, band interpolation and Boltzmann transport (62 atoms, 15 bands, 250 irreducible k-points): 5 s on 4 vCPUs (AMD EPYC).", "Together these used 64 vCPU-minutes."]}}